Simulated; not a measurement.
{"material": "amorphous Al₀.₉Ti₀.₁O₀.₉₄N₀.₄ on GaSb", "family": "amorphous insulators on silicon, germanium and other cubic channels", "design": {"channel": "GaSb", "host": "Al", "guest": "Ti", "share": 0.1, "nitrogen": 0.3}, "what": "band alignment of amorphous Al₀.₉Ti₀.₁O₀.₉₄N₀.₄ and GaSb(001), as the mean of 10 stacks", "method": "A stack is periodic, with two abrupt interfaces on GaSb(001), and has no native oxide, interlayer or hydrogen. No fixed charge is added. Both of the channel's faces end in Ga. The insulator has just enough extra anions to take the electrons of the faces' cut bonds. The insulator was melted and quenched between the faces by the learned potential PET-MAD, with every mass set to 25 u, under restraints that keep the channel whole, its back bonds free of anions, the anions apart and the film unpolarised. Then r²SCAN relaxed it for up to about eight steps at one k-point, with the channel's inner planes held, and lined up the two sides by the potentials at their atoms. The insulator's edges are medians over 6 cells of the glass alone, which PET-MAD quenched and r²SCAN relaxed. They are from PBE0 with 1/ε∞ of exact exchange, in one snapshot of PET-MAD's zero-point and 300 K vibrations. The channel's edges are HSE06's at r²SCAN's lattice, with the valence edge raised as spin–orbit coupling raises r²SCAN's. The code is our DFT code, but for the channel's lattice and spin–orbit shift and the glass's ε∞, which are VASP's. VASP is version 6.6.1, in our patched build r9 for the channel, and our patched build r10 for the permittivity. Stacks and cells of the glass are tested by their structures, with limits of our own, and those that fail are left out of the means. A stack fails if no chain of bonds leads through its insulator, if it holds a molecule of N₂, or if it partly crystallised. A cell of the glass fails for either of the last two reasons, and also counts as partly crystallised if neighbouring cations' bond-order vectors q₆ overlap by over 0.5 on average. One with a bond between two anions is also run in r²SCAN on 2×2×2 k-points, and fails unless it has a gap of at least 0.5 eV there. Any that fail several tests are counted under only one. The method's own check against measurements was made without these tests. In 1 of the 6 cells of the glass that count, the conduction edge passes over a different number of empty levels in the snapshot than at rest, so its shift with the vibrations is partly a change of level. PET-MAD gives forces in two ways, as the gradient of its energy and by a quicker direct prediction, which needn't agree with it. The glass alone was quenched with the gradient. The stacks, and the glasses in the method's own check against measurements, were quenched with the direct forces. On average, the middles of the stacks' films are 90% as dense as the glass. The optical permittivity is from r²SCAN in VASP.", "check_against_measurements": {"summary": "This method failed its check, against internal photoemission from one group on 12 channels and photoemission from seven groups on silicon. Between channels, a change in the insulator's conduction edge over the channel's valence edge was 0.68 eV off (root mean square), where 0.5 was allowed and predicting no change gives 0.70. A change of insulator was 0.69 eV off for electrons, against 0.64, and 0.87 for holes, against 0.92. Without silica, both were about twice as far off as predicting no change. Against internal photoemission, the conduction edges of insulators other than silica lay 0.5 eV too low on silicon, on average, and 0.5 eV too high on germanium. Barriers for holes were 0.7 eV too high on average, and Al₂O₃'s and HfO₂'s on silicon 0.9 to 2.3 eV too high. Nine of the alloy channels weren't compared, SiGe among them. The channel's gap, which the barrier for electrons subtracts, is unchecked, as are the density, the permittivity and the bonds.", "properties": {}}, "caveats": ["The potential feels no long-range field, and it sets where the ions near the interface end up, and so the interface's dipole. Melting eight pairs again in r²SCAN moved their mean barriers by up to 0.7 eV, and the standard errors leave that out.", "A stack has a gap if r²SCAN gives it over 0.3 eV at its one k-point. The others are averaged in, and the mean is unsound if they are the majority.", "By our own rule, a cell is partly crystallised if its cations' strongest Bragg peak is over half a perfect crystal's. Glassy ones have 0.15 to 0.4 of it, and some lie between.", "The hybrid's gaps of these glasses can miss those of real films by about 2 eV either way. Silica's is 9.9 eV against a measured 8.9 (Afanas'ev and Stesmans, 2000)."], "percent_of_stacks_with_a_gap": 70.0, "channel_gap_ev": 0.516, "values": {"electron_barrier_ev": null, "hole_barrier_ev": null, "insulator_gap_ev": 5.426, "density_g_cm3": 3.165, "optical_permittivity": 3.549}, "standard_errors_of_sampling": {"electron_barrier_ev": null, "hole_barrier_ev": null, "insulator_gap_ev": 0.078, "density_g_cm3": 0.015, "optical_permittivity": 0.021}, "standard_deviation_between_stacks_ev": null, "with_the_glass_edges_from": {"r2scan": {"electron_barrier_ev": null, "hole_barrier_ev": null}, "hse06": {"electron_barrier_ev": null, "hole_barrier_ev": null}, "dielectric_dependent_pbe0_at_rest": {"electron_barrier_ev": null, "hole_barrier_ev": null}}, "tests_of_the_structures": {"stacks": {"calculated": 10, "passed": 10}, "cells_of_the_glass": {"calculated": 6, "passed": 6}}, "definitions": "The barrier for holes is the channel's valence edge less the insulator's, and that for electrons is the insulator's conduction edge less the channel's. By our own rule, the glass's valence edge passes over one filled level for every 20 anions, which in oxides usually puts it 0.2 to 0.7 eV under the highest, and with nitrogen can put it further. Its conduction edge passes over up to as many empty levels that are spread over fewer than ten atoms.", "notes_on_the_results": {"why_null": "Values of electron_barrier_ev, hole_barrier_ev and standard_deviation_between_stacks_ev that aren't known to be sound are left out."}, "run_times": ["r²SCAN and HSE06 on the channel's crystal in our DFT code (8 atoms): 64 s on 16 vCPUs (AMD EPYC).", "melt and quench of the insulator on the channel with PET-MAD, 10 runs (291 atoms): 600 to 1,730 s each on 16 vCPUs (AMD EPYC, Intel Xeon).", "r²SCAN relaxation of the stack in our DFT code, 10 runs (291 atoms): 300 to 833 s each on 16 vCPUs (AMD EPYC, Intel Xeon).", "melt, quench and vibrations of the glass with PET-MAD, on its energy's gradient, 6 runs (122 atoms): 3,629 to 4,636 s each on 4 vCPUs (AMD EPYC).", "r²SCAN relaxation of the glass in our DFT code, 6 runs (122 atoms): 87 to 305 s each on 16 vCPUs (AMD EPYC, Intel Xeon).", "levels of the glass in our DFT code, once with HSE06 and twice with dielectric-dependent PBE0, 6 runs (122 atoms): 196 to 370 s each on 16 vCPUs (AMD EPYC, Intel Xeon)."]}